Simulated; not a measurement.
{"formula": "PdBrF", "space_group": "R-3m", "property": "effective masses", "method": {"name": "r²SCAN+rVV10 without spin–orbit coupling or phonons, as the bare bands' conductivity masses, averaged over each edge's carriers at 300 K", "program": "The DFT code and BoltzTraP2 26.3.1"}, "notes": ["A carrier's mass is the harmonic mean over directions.", "The distance to the next band is the least at one k-point, among the states within 0.1 eV of the edge.", "Coordinates of k are in the reciprocal axes of the conventional cell.", "The remaining notes are on the crystal's structure and ground state.", "Another structure of this formula may hold other molecules, as an isomer does, and then isn't a form of the same compound."], "caution": "Some of these results are doubtful; see the notes after them.", "values": {"electron_mass_mₑ": 1.2, "electron_masses_by_direction_mₑ": {"in the ab plane": 1.1, "along c": 1.4}, "electron_density_of_states_mass_mₑ": 1.2, "effective_density_of_conduction_states_at_300_K_per_cm3": 3.2e+19, "conduction_bottom_at": "Γ", "distance_to_the_next_conduction_band_eV": 0.3, "hole_mass_mₑ": 24, "hole_masses_by_direction_mₑ": {"in the ab plane": 20, "along c": 42}, "hole_density_of_states_mass_mₑ": 25, "effective_density_of_valence_states_at_300_K_per_cm3": 3.1e+21, "valence_top_at": "near k = (0.05, 0.52, 0.1)", "distance_to_the_next_valence_band_eV": 0.0}, "structure": {"cell": {"a": 12.116, "c": 9.039}, "sites": [["Pd", "18h", 0.0906, 0.9094, 0.8599], ["Br", "18h", 0.0928, 0.9072, 0.2949], ["F", "18f", 0.2441, 0, 0]], "relaxed_in": "r²SCAN+rVV10", "starting_structure": "a calculated one, made by putting other elements into a structure from the Materials Project or the Crystallography Open Database and relaxing it with the learned potential PET-OMat"}, "ground_state": {"method": "r²SCAN+rVV10", "program": "dft", "energy_above_hull_meV_per_atom": 64, "magnetic_order": "none"}, "notes_on_the_results": {"notes": ["HSE06 puts the valence top at zone-boundary point k = (0, 1, 0.5), so the holes' masses may differ from these.", "With spin–orbit coupling the valence top is at Γ, so the holes' masses may differ from these.", "The gap of these bands, 0.89 eV, is well under HSE06's with spin–orbit coupling, 2.11, so their edges may be other states than the real ones, or have other shapes.", "The remaining notes are on the crystal's structure and ground state.", "Started from a learned potential's guess instead, DFT relaxes the crystal into another form, with space group R-3m and 23.42 Å³ per atom, which is 16 meV per atom lower.", "Another structure of this formula, one from our own calculations in space group P3m1, lies 33 meV per atom below the crystal.", "In our tests on crystals of molecules, so narrow a gap in r²SCAN+rVV10 was typically 25 to 40% narrower than HSE06's."], "on_the_method": {"known_error": "We have no test on crystals of molecules or on bands as narrow as its holes', whose masses depend strongly on the functional, and whose real carriers often hop as small polarons."}}, "run_times": {"this_property": ["r²SCAN+rVV10 single point with band energies, 5 runs (18 atoms, 4×4×4 k-mesh): from 15 s (bands at 46 k-points) to 38 s (bands at 320 k-points) on 16 vCPUs (Intel Xeon), summing to 2.2 min.", "r²SCAN+rVV10 single point with band energies (18 atoms, 4×4×4 k-mesh, bands at 1 k-point): 18 s on 4 vCPUs (Intel Xeon).", "BoltzTraP2, band interpolation and Boltzmann transport (18 atoms, 8 bands, 176 irreducible k-points): 5 s on 4 vCPUs (AMD EPYC).", "Together these used 36 vCPU-minutes."]}}